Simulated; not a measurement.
{"formula": "Sc5InGa6", "space_group": "Immm", "property": "relaxed structure and formation energy", "method": {"name": "r²SCAN", "program": "dft", "known_error": "On alloys and other crystals with few anions or none in our tests, it missed measured formation enthalpies by 0.05 eV per atom and volumes by 1.5% on average. Its competing phases and elements may have used any of our builds. Put on one zero, their energies agreed within 0.13 meV per atom in nine of ten, but about one magnetic run in fifty ended in another state."}, "notes": ["A learned potential took the relaxation's first steps, and DFT finished it. No distortion of lower symmetry was looked for, except any that an order of spins or orbitals brings, so the crystal may be unstable against one.", "The hull is built from a list of measured and predicted phases of these elements, in the same method. Most of those were relaxed by a learned potential and then loosely by DFT, which in a few left the potential's cell as it was.", "In our tests the cohesive energies of 22 transition metals missed by 0.4 eV per atom on average, and a compound carries its elements' errors in proportion.", "The states at the Fermi level are averaged over about 0.1 eV.", "A label such as Sc1 counts that element's sites, in the structure's order.", "The formation energy is relative to hcp Sc (ferromagnetic in r²SCAN, unlike the real metal; the moments lower that metal by about 40 meV per Sc atom), tetragonal In and α-Ga.", "Our list of phases has no other structure of this formula, so none was compared."], "caution": "Some of these results are doubtful; see the notes after them.", "structure": {"cell": {"a": 4.293, "b": 8.099, "c": 13.037}, "sites": [["Sc", "2a", 0, 0, 0], ["Sc", "4i", 0, 0, 0.3485], ["Sc", "4j", 0.5, 0, 0.1689], ["In", "2d", 0.5, 0, 0.5], ["Ga", "4h", 0, 0.2629, 0.5], ["Ga", "8l", 0, 0.2426, 0.1757]], "relaxed_in": "r²SCAN", "before_relaxation": {"source": "a calculated one from the Alexandria database", "space_group": "Immm", "cell": {"a": 4.343, "b": 8.057, "c": 13.194}, "sites": [["Sc", "2a", 0, 0, 0], ["Sc", "4i", 0, 0, 0.3491], ["Sc", "4j", 0.5, 0, 0.1708], ["In", "2d", 0.5, 0, 0.5], ["Ga", "4h", 0, 0.2651, 0.5], ["Ga", "8l", 0, 0.2421, 0.1738]]}}, "values": {"formation_energy_eV_per_atom": -0.546, "energy_above_hull_meV_per_atom": 110, "cohesive_energy_eV_per_atom": 3.84, "band_gap_eV": 0.0, "states_at_fermi_level_per_eV_per_atom": 0.42, "unenhanced_sommerfeld_coefficient_mJ_per_K2_per_mol_of_atoms": 0.99, "density_g_per_cm3": 5.55, "volume_Å3_per_atom": 18.89, "magnetic_order": "antiferromagnetic", "kind_of_order_is_decided_in_this_method": false, "net_moment_μB_per_formula_unit": 0.0, "dimensions_of_bonding": 3, "is_polar": false, "nearest_neighbours_Å": {"Sc–Ga": 2.88, "Ga–Ga": 2.89, "Sc–In": 2.92}, "neighbours": {"Sc1": "8 Ga (4 at 2.88 and 4 at 3.02 Å) and 4 Sc at 3.08 Å [cuboctahedron]", "Sc2": "8 Ga (2 at 2.90, 2 at 2.99 and 4 at 3.01 Å), 2 In at 2.92 Å and 2 Sc at 3.18 Å [cuboctahedron]", "Sc3": "8 Ga (6 at 2.91 and 2 at 2.92 Å) and 4 Sc (2 at 3.08 and 2 at 3.18 Å) [cuboctahedron]", "In": "4 Sc at 2.92 Å and 8 Ga (4 at 3.02 and 4 at 3.10 Å) [cuboctahedron]", "Ga1": "6 Sc (2 at 2.88, 2 at 2.90 and 2 at 2.92 Å), 2 In at 3.02 Å and 4 Ga at 3.14 Å [cuboctahedron]", "Ga2": "4 Ga (2 at 2.89 and 2 at 3.14 Å), 7 Sc at 2.91 to 3.02 Å and 1 In at 3.10 Å [cuboctahedron]"}, "lowest_mixture_of_other_formulas": [{"formula": "Sc2InGa2", "space_group": "P4/mbm", "share_of_atoms": 0.417, "formation_energy_eV_per_atom": -0.64, "structure_is_from": "Alexandria"}, {"formula": "Sc3Ga5", "space_group": "Pnma", "share_of_atoms": 0.333, "formation_energy_eV_per_atom": -0.655, "structure_is_from": "the Materials Project"}, {"formula": "ScGa", "space_group": "Cmcm", "share_of_atoms": 0.25, "formation_energy_eV_per_atom": -0.683, "structure_is_from": "the Materials Project"}], "energy_above_that_mixture_meV_per_atom": 110}, "notes_on_the_results": {"notes": ["The magnetic order is undecided, since the lowest states are too close to rank with confidence. DFT often gives a metal weak moments that the real one lacks, so this one's may not be real."]}, "run_times": {"relaxation_and_ground_state": ["The learned potential PET-MAD, first guess at the structure, which DFT may not use (12 atoms): 10 s on 4 vCPUs (Intel Xeon).", "r²SCAN single point, 4 runs (12 atoms): from 27 s (135 k-points, light settings) to 34 s (144 k-points, spin-polarised, light settings) on 4 vCPUs (Intel Xeon), summing to 2.0 min.", "r²SCAN single point, 8 runs (spin-polarised): from 6 s (12 atoms, 192 k-points, light settings) to 67 s (24 atoms, 96 k-points, light settings) on 16 vCPUs, summing to 4.4 min.", "r²SCAN relaxation (12 atoms, 189 k-points, spin-polarised, 5 steps): 34 s on 16 vCPUs (Intel Xeon).", "r²SCAN single point with band energies (24 atoms, 288 k-points, bands at 168 k-points, spin-polarised): 98 s on 16 vCPUs (Intel Xeon).", "Together these used 1.9 vCPU-hours."]}}